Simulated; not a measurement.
{"conductor": "WC (WC type)", "space_group": "P-6m2 (187)", "shape": "a free-standing (11-20) film", "atoms_in_the_bare_cut's_repeat": "W5C5", "nominal_thickness_nm_at_r²SCAN's_lattice": 0.73, "series": ["The (11-20) films of WC (WC type)", "Conductors' bare films of about 0.7 nm in thickness"], "about": "The ballistic conductance counts the channels that are open along the current, with the atoms at rest. It's the most that this perfect periodic structure could pass, with ideal contacts, and isn't a resistivity: a real line conducts far less once it's longer than a mean free path, and roughness can scatter its surface's states most.", "method": "Plane-wave PAW DFT in VASP, in r²SCAN, PBEsol, RPBE and PBEsol+SOC, at 450 eV, with the datasets C and W_sv, about 15 Å of vacuum and no dipole correction. The structure is r²SCAN's, and in PBEsol and RPBE it's scaled evenly to that method's own bulk volume, without being relaxed again. PBEsol+SOC adds spin–orbit coupling to PBEsol's converged potential, without further self-consistency. The self-consistent run, which gives the work function, has a Gaussian smearing of 0.06 eV, and k-points that span 60 Å or more. In its fixed potential we took the bands and their slopes at 252 k-points in r²SCAN. Our own script then continued each level linearly across its cell of that mesh, found the chemical potential at 300 K, and averaged the number of open channels over the electrons' energies. The bulk's values are calculated likewise, along the same direction. The nominal thickness is that of a layer that holds the conductor's atoms at the bulk's mean volume for an atom. The excess energy is at 0 K, over as much of the bulk crystal as its atoms make. 1 fΩ m² is 10⁻¹⁵ Ω m², and one quantum is 77.5 µS.", "structure_found_by": "It's a flat cut through the crystal. It keeps r²SCAN's bulk lattice along its plane, in the shortest repeat. PBEsol relaxed all its atoms, both as cut and from a shaken start with no symmetry. The shaken one ended no lower, to within 5 meV, so r²SCAN then relaxed the other. Longer repeats and other packings weren't searched, so it needn't be the lowest form, and a real film might reconstruct or break up. r²SCAN's relaxation has 0.1 eV of smearing, and k-points that span 40 Å or more. With those it also tried a start with parallel moments and one with mixed signs. The cell is 0.015 eV lower with moments, so it was relaxed again with them, and the other methods start from those. Each method's final run also started from larger moments, whose state is taken, with no further relaxation, if it's over 3 meV lower. Another magnetic order may be lower still.", "tests": "Our sums gave free electrons' exact conductance within 1% in one, two and three dimensions, but they can miscount at a node or a small gap, usually upwards, unless the mesh there is very fine. Several metals' bulk conductances are within about 1% of those that a second code, our DFT code, gave by another method, and CoSi's and CuAl2's within 3%. A finer mesh moved most tested bulks' by at most about 1%. In seven films, of Cu, Ru, Mo, NiAl, MoP, CoSi and NbAs, a cutoff of 600 eV, 5 Å more vacuum, denser k-points or a finer mesh for the bands moved r²SCAN's conductance by at most 1.1%, its excess energy by 0.4% and its work function by 0.03 eV (0.7%). ", "lab_check": "The conductance hasn't been checked against measurements. The work functions missed our check, on 24 clean faces of ten elements, in films of 1.5 nm or more, against Derry, Kern and Worth's recommended values (as arXiv:1902.07811 quotes them). On average r²SCAN's were 0.28 eV (5.9%) off, PBEsol's 0.20 eV (4.2%) and RPBE's 0.41 eV (8.7%), mostly too low, where our mark was 5%. Their changes between faces were 38 to 43% off, against a mark of 35%, though about 89% had the right sign.", "doubts": ["Some of these results are doubtful; see the notes after them."], "results": {"r²SCAN": {"ballistic_conductance_along": {"[0001]": {"in_quanta_of_2e2_over_h_per_nm_of_width": 5.07, "per_area_of_the_cross_section_per_fOhm_m2": 0.538, "the_bulk's_per_fOhm_m2": 0.221, "over_the_bulk's": 2.43, "quanta_with_the_chemical_potential_shifted_by_eV": {"-0.2": 5.53, "-0.1": 5.35, "+0.1": 5.52, "+0.2": 5.96}, "percent_in_the_up_spin": 70, "conductivity_over_the_bulk's_if_all_states_had_one_lifetime": 2.2}, "[1-100]": {"in_quanta_of_2e2_over_h_per_nm_of_width": 2.67, "per_area_of_the_cross_section_per_fOhm_m2": 0.284, "the_bulk's_per_fOhm_m2": 0.264, "over_the_bulk's": 1.07, "quanta_with_the_chemical_potential_shifted_by_eV": {"-0.2": 3.28, "-0.1": 3.05, "+0.1": 2.86, "+0.2": 3.48}, "percent_in_the_up_spin": 62, "conductivity_over_the_bulk's_if_all_states_had_one_lifetime": 0.739}}, "density_of_states_at_the_chemical_potential_per_eV_and_atom_of_the_conductor": 0.253, "the_bulk's_density_of_states": 0.135, "work_function_eV": 4.77, "excess_energy_eV_per_atom": 0.715, "excess_energy_per_nominal_surface_J_m2": 3.99, "moments_in_the_atoms'_spheres_muB": {"least": -0.04, "most": 0.13, "sum": 0.14}}, "PBEsol": {"lengths_scaled_by": 0.9952, "ballistic_conductance_along": {"[0001]": {"in_quanta_of_2e2_over_h_per_nm_of_width": 5.68, "per_area_of_the_cross_section_per_fOhm_m2": 0.606, "the_bulk's_per_fOhm_m2": 0.245, "over_the_bulk's": 2.47, "quanta_with_the_chemical_potential_shifted_by_eV": {"-0.2": 3.97, "-0.1": 3.64, "+0.1": 6.68, "+0.2": 6.93}, "conductivity_over_the_bulk's_if_all_states_had_one_lifetime": 1.81}, "[1-100]": {"in_quanta_of_2e2_over_h_per_nm_of_width": 3.04, "per_area_of_the_cross_section_per_fOhm_m2": 0.325, "the_bulk's_per_fOhm_m2": 0.303, "over_the_bulk's": 1.07, "quanta_with_the_chemical_potential_shifted_by_eV": {"-0.2": 3.01, "-0.1": 2.62, "+0.1": 3.6, "+0.2": 4.19}, "conductivity_over_the_bulk's_if_all_states_had_one_lifetime": 0.586}}, "density_of_states_at_the_chemical_potential_per_eV_and_atom_of_the_conductor": 0.444, "the_bulk's_density_of_states": 0.15, "work_function_eV": 4.74, "excess_energy_eV_per_atom": 0.738, "excess_energy_per_nominal_surface_J_m2": 4.16, "moments_in_the_atoms'_spheres_muB": "none"}, "RPBE": {"lengths_scaled_by": 1.0065, "ballistic_conductance_along": {"[0001]": {"in_quanta_of_2e2_over_h_per_nm_of_width": 5.3, "per_area_of_the_cross_section_per_fOhm_m2": 0.56, "the_bulk's_per_fOhm_m2": 0.229, "over_the_bulk's": 2.45, "quanta_with_the_chemical_potential_shifted_by_eV": {"-0.2": 4.02, "-0.1": 3.78, "+0.1": 6.46, "+0.2": 6.68}, "conductivity_over_the_bulk's_if_all_states_had_one_lifetime": 1.86}, "[1-100]": {"in_quanta_of_2e2_over_h_per_nm_of_width": 2.92, "per_area_of_the_cross_section_per_fOhm_m2": 0.308, "the_bulk's_per_fOhm_m2": 0.275, "over_the_bulk's": 1.12, "quanta_with_the_chemical_potential_shifted_by_eV": {"-0.2": 3.13, "-0.1": 2.63, "+0.1": 3.54, "+0.2": 4.04}, "conductivity_over_the_bulk's_if_all_states_had_one_lifetime": 0.64}}, "density_of_states_at_the_chemical_potential_per_eV_and_atom_of_the_conductor": 0.426, "the_bulk's_density_of_states": 0.151, "work_function_eV": 4.52, "excess_energy_eV_per_atom": 0.634, "excess_energy_per_nominal_surface_J_m2": 3.5, "moments_in_the_atoms'_spheres_muB": "none"}, "PBEsol+SOC": {"lengths_scaled_by": 0.9952, "ballistic_conductance_along": {"[0001]": {"in_quanta_of_2e2_over_h_per_nm_of_width": 5.59, "per_area_of_the_cross_section_per_fOhm_m2": 0.597, "the_bulk's_per_fOhm_m2": 0.239, "over_the_bulk's": 2.5, "quanta_with_the_chemical_potential_shifted_by_eV": {"-0.2": 4.11, "-0.1": 4.28, "+0.1": 6.5, "+0.2": 6.69}, "conductivity_over_the_bulk's_if_all_states_had_one_lifetime": 1.7}, "[1-100]": {"in_quanta_of_2e2_over_h_per_nm_of_width": 2.99, "per_area_of_the_cross_section_per_fOhm_m2": 0.319, "the_bulk's_per_fOhm_m2": 0.298, "over_the_bulk's": 1.07, "quanta_with_the_chemical_potential_shifted_by_eV": {"-0.2": 2.54, "-0.1": 2.71, "+0.1": 3.22, "+0.2": 3.73}, "conductivity_over_the_bulk's_if_all_states_had_one_lifetime": 0.557}}, "density_of_states_at_the_chemical_potential_per_eV_and_atom_of_the_conductor": 0.453, "the_bulk's_density_of_states": 0.156}}, "agreement_on_the_conductance_per_area": {"[0001]": {"range_across_methods_as_percent_of_their_mean": 12, "it_is": "above the bulk's in every method"}, "[1-100]": {"range_across_methods_as_percent_of_their_mean": 13, "it_is": "above the bulk's in every method"}}, "inside_the_film": {"about": "In r²SCAN. The shares of the conductance along [0001] weigh each state by its projections on the atoms' spheres, which favour d orbitals.", "layers": 5, "spacings_of_the_top_layers_in_the_bulk_and_here_A": [[1.458, 1.312], [1.458, 1.468], [1.458, 1.468]], "percent_of_the_conductance_by_layer_from_the_top": [["WC", 28.2], ["WC", 14.4], ["WC", 14.7], ["WC", 14.5], ["WC", 28.2]]}, "structure_in_r²SCAN": {"repeat_A": [[2.8405, 0.0, 0.0], [0.0, 5.0513, 0.0]], "currents'_directions": {"[0001]": [1.0, 0.0, 0.0], "[1-100]": [0.0, 1.0, 0.0]}, "atoms_A": [["C", 1.42, 1.568, 7.644], ["W", 0.0, 0.106, 7.595], ["C", 1.42, 4.2, 8.925], ["W", 0.0, 2.535, 8.938], ["C", 1.42, 1.697, 10.4], ["W", 0.0, 0.006, 10.4], ["C", 1.42, 4.2, 11.875], ["W", 0.0, 2.535, 11.862], ["C", 1.42, 1.568, 13.156], ["W", 0.0, 0.106, 13.205]], "their_moments_muB": [-0.02, 0.14, 0.0, -0.01, 0.0, -0.04, 0.0, -0.01, -0.02, 0.14]}, "notes_on_the_results": {"doubts": ["It has moments in r²SCAN, unlike the bulk in these runs. r²SCAN tends to overestimate a metal's moments, so they may be too large or spurious.", "The methods differ by over half on the largest moment, which is part of their spread."]}, "run_times": ["r²SCAN relaxation of a bulk crystal, in VASP, 2 runs (2 atoms): 16 to 41 s each on 16 vCPUs (AMD EPYC, Intel Xeon).", "r²SCAN bands of a bulk crystal, in VASP (2 atoms): 1,062 s on 16 vCPUs (AMD EPYC).", "PBEsol relaxation of a bulk crystal, in VASP, 2 runs (2 atoms): 11 to 50 s each on 16 vCPUs (AMD EPYC, Intel Xeon).", "PBEsol bands of a bulk crystal, in VASP (2 atoms): 257 s on 16 vCPUs (AMD EPYC).", "RPBE relaxation of a bulk crystal, in VASP, 2 runs (2 atoms): 10 to 38 s each on 16 vCPUs (AMD EPYC, Intel Xeon).", "RPBE bands of a bulk crystal, in VASP (2 atoms): 310 s on 16 vCPUs (AMD EPYC).", "PBEsol bands with spin–orbit coupling of a bulk crystal, in VASP (2 atoms): 1,563 s on 16 vCPUs (AMD EPYC).", "PBEsol relaxation of a film, in VASP, 2 runs (10 atoms): 146 to 395 s each on 16 vCPUs (AMD EPYC, Intel Xeon).", "r²SCAN relaxation of a film, in VASP, 2 runs (10 atoms): 380 to 744 s each on 16 vCPUs (AMD EPYC).", "r²SCAN single point of a film, in VASP, 3 runs (10 atoms): 518 to 1,186 s each on 16 vCPUs (AMD EPYC).", "r²SCAN bands of a film, in VASP (10 atoms): 2,262 s on 16 vCPUs (Intel Xeon).", "r²SCAN single point of a bulk crystal, in VASP (2 atoms): 112 s on 16 vCPUs (Intel Xeon).", "PBEsol bands of a film, in VASP (10 atoms): 3,201 s on 16 vCPUs (AMD EPYC).", "PBEsol single point of a film, in VASP (10 atoms): 389 s on 16 vCPUs (AMD EPYC).", "PBEsol single point of a bulk crystal, in VASP (2 atoms): 64 s on 16 vCPUs (Intel Xeon).", "RPBE bands of a film, in VASP (10 atoms): 2,899 s on 16 vCPUs (AMD EPYC).", "RPBE single point of a film, in VASP (10 atoms): 262 s on 16 vCPUs (AMD EPYC).", "RPBE single point of a bulk crystal, in VASP (2 atoms): 48 s on 16 vCPUs (AMD EPYC).", "PBEsol bands with spin–orbit coupling of a film, in VASP (10 atoms): 2,030 s on 16 vCPUs (AMD EPYC)."]}